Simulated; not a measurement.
{"film": "amorphous In–Ga–Zn oxide (In:Ga:Zn = 1:3:2)", "defect": "an oxygen vacancy", "method": "Plane-wave PAW DFT in VASP 6.6.1, with the potentials In_d, Ga_d_GW, Zn, O and H, at 450 eV, in a periodic amorphous cell of about 72 metal atoms, made self-consistent at the one k-point (¼, ¼, ¼). Each run begins with a rough one in PBEsol, which in a charged cell gives a BRMIX warning, as it starts from neutral atoms. Every run is a single point at a structure that r²SCAN relaxed in our DFT code, in a cell that a learned potential had quenched. A defect's structure is a minimum from a search about one site. It needn't be the lowest there, nor its charge the stable one. The cell has one defect for about 100 O, and a uniform background cancels any charge. Its O are matched to the perfect film's by the least movement, which also names any vacant site, and a distance from the defect is from the nearest of that site and its H. r²SCAN and LAK are meta-GGAs, and HSE06 is a screened hybrid. A quadrupole coupling, as NMR sees it, is C_Q = eQV_zz/h, where V_zz is the largest principal value in size of the electric field gradient at the nucleus, with the atoms at rest and no spin. η is that tensor's asymmetry, from 0 to 1, and near 1 the sign of C_Q means little. Q is 2.85783 for ²H, −25.58 for ¹⁷O, 772 for ¹¹⁵In, 107 for ⁷¹Ga and 122 for ⁶⁷Zn, in mb (Pyykkö, Mol. Phys. 116, 1328, 2018), the last good to 8%. The cores are frozen, so their polarisation is left out. The atoms described are any H, any hydroxyl's O, the nearest metal to any H on metal and, where electrons are trapped, the nearby metal or pair of metals whose spheres gain most s electrons in r²SCAN. Beside an H, those must also match the metals that hold the electrons in our DFT code. If that leaves no O or no metal, the most changed one is added, which is that within 4 Å whose 1s level the defect moves most, up or down. In, Ga and Zn count as bonded to O within 2.65, 2.35 and 2.5 Å, and to H within 2.45, 2.2 and 2.25, and H to O within 1.3.", "film's_making": "The film is modelled by 8 cubic, periodic and stoichiometric cells of 168 atoms, with no surface and no hydrogen of their own. A learned potential cooled each from a melt, at 10 K/ps from 1,900 to 700 K, at no pressure. r²SCAN relaxed the cells to zero pressure, though a cube keeps a shear stress of about 1 GPa, and aged them: it put a vacancy (neutral, and +2) or a proton at each O, or a hydride beside each metal atom, relaxed, undid that and relaxed again, and kept any form that was over 0.04 eV lower with no O–O or metal–metal bond. A wider search can still find lower ones. A sputtered or ALD film isn't made so, and its structure may differ.", "known_errors": "Against PySCF's r²SCAN with all electrons in 11 small molecules, the gradients at In, Ga and Zn were on average 10 to 12% too small with the usual potentials, and 2 to 4% with semicore ones, which free the next s and p shells. With either they were about 4% too small at O, and 3% too large at H. In four cells of amorphous InGaZnO₄, semicore potentials raised In's by 10%, Ga's by 9% and Zn's by 4%. No value here is corrected for that. In five defects' cells with the usual potentials, a cutoff of 600 eV or four k-points moved an element's in r²SCAN by under 1% on average. No larger cell was tried, and no second code has repeated a film.", "lab_check": "Against seven measured couplings of Zn, Ga and O in crystalline oxides and hydroxides, r²SCAN's median miss was 20%, which misses our bar of 15%, LAK's 20% and HSE06's 18%. r²SCAN's were 20 to 26% too small at three Ga, 43% at the one Zn, and up to 17% too large at three O. With semicore potentials, which we tried afterwards, its median miss was 18%. We found none at In or H, or in a film.", "series": "Quadrupole couplings: oxygen vacancies in amorphous In–Ga–Zn oxide (In:Ga:Zn = 1:3:2)", "cell": {"name": "cell 6, site 134", "atoms_with_no_defect": "In12 Ga36 Zn24 O96", "side_Å": 12.77, "film's_density_g/cm³": 5.48}, "charge": "+2", "metals_about_the_vacant_site_in_the_perfect_film": "Ga2Zn", "atoms_within_4_Å_of_the_defect_or_described_below,_by_their_numbers_in_this_cell,_xyz_in_Å": "the vacant site: 0.00 0.00 0.00; Ga 15: -0.28 0.34 -1.88; O 97: 1.00 1.49 -0.92; Zn 53: -2.00 0.37 0.62; O 107: -1.93 0.95 -1.30; Ga 38: 0.55 2.52 0.58; O 151: -0.93 -1.34 -2.25; O 159: 1.03 1.66 2.09; O 164: -1.31 2.45 0.76; O 138: 2.59 -1.24 0.92; O 155: -2.68 -1.37 0.00; O 75: -0.15 -2.98 0.55; Ga 16: 1.35 -2.50 1.42; O 129: -2.01 0.45 2.53; Zn 67: -1.55 -2.78 -0.87; O 93: 0.79 -1.41 2.94; O 146: 0.54 1.03 -3.35; In 1: -0.12 0.53 3.52; Ga 22: 1.84 2.05 -2.53; O 99: 2.84 -1.09 -2.20; Zn 55: -3.17 -0.49 -2.12", "nuclei": [{"nucleus": "¹⁷O of atom 75", "is": "the most changed O within 4 Å", "neighbours_(and_how_many_O_each_metal_has)": "Ga at 1.80 Å (5 O), Zn at 2.00 Å (5 O), In at 2.12 Å (5 O)", "from_the_defect_Å": 3.04, "in_the_perfect_film": "Ga at 1.88 Å (4 O), Ga at 2.00 Å (4 O), Zn at 2.12 Å (5 O), In at 2.29 Å (5 O)", "moved_from_there_Å": 0.48, "in_the_perfect_film_in_r²SCAN": {"C_Q_MHz": 2.72, "η": 0.59}, "C_Q_MHz": {"r²SCAN": 6.12, "LAK": 5.78, "HSE06": 6.29}, "η": {"r²SCAN": 0.67, "LAK": 0.67, "HSE06": 0.66}}, {"nucleus": "⁶⁷Zn of atom 53", "is": "the most changed metal within 4 Å", "neighbours": "O at 1.92, 1.97, 2.00 and 2.20 Å; nearest metal Ga at 2.89 Å", "from_the_defect_Å": 2.12, "in_the_perfect_film": "O at 1.95, 1.99, 1.99, 2.10 and 2.33 Å; nearest metal Ga at 2.75 Å", "moved_from_there_Å": 0.17, "in_the_perfect_film_in_r²SCAN": {"C_Q_MHz": 21.1, "η": 0.52}, "C_Q_MHz": {"r²SCAN": 56.8, "LAK": 57.7, "HSE06": 56.5}, "η": {"r²SCAN": 0.26, "LAK": 0.26, "HSE06": 0.29}}], "other_atoms_within_4_Å": {"columns": "the atom (and its neighbours), its distance from the defect in Å, C_Q in MHz in the perfect film in r²SCAN, the same here in r²SCAN, LAK and HSE06, and η here in r²SCAN", "rows": ["Ga 15 (4 O) 1.93 15.2 31.6 31.5 32.7 0.43", "O 97 (Ga3, was Ga2Zn) 2.01 6.20 6.02 5.68 6.18 0.11", "O 107 (InGaZn2) 2.51 1.85 -2.21 -2.11 -2.34 0.41", "Ga 38 (4 O) 2.64 22.7 -14.8 -14.8 -15.4 0.63", "O 151 (InGaZn2) 2.78 -2.35 -4.14 -3.94 -4.30 0.64", "O 159 (InGa2) 2.86 4.83 5.03 4.63 5.27 0.17", "O 164 (InGaZn2) 2.88 4.58 2.71 2.51 2.85 0.62", "O 138 (In2Ga) 3.01 4.12 4.02 3.75 4.17 0.56", "O 155 (GaZn3, was GaZn2) 3.01 4.37 3.87 3.62 3.97 0.72", "Ga 16 (5 O, was 4 O) 3.17 -15.7 -27.7 -27.9 -29.0 0.46", "O 129 (InGaZn2) 3.26 3.27 3.75 3.51 3.90 0.53", "Zn 67 (5 O) 3.30 -18.0 -11.0 -11.3 -11.3 0.95", "O 93 (In2Ga2) 3.35 -3.30 3.43 3.19 3.60 0.23", "O 146 (Ga3) 3.54 5.90 4.57 4.18 4.81 0.23", "In 1 (6 O) 3.57 137 155 153 161 0.71", "Ga 22 (4 O) 3.74 11.3 17.7 17.7 18.3 0.33", "O 99 (InGaZn) 3.75 4.91 3.67 3.49 3.74 0.64", "Zn 55 (6 O, was 5 O) 3.84 20.6 22.8 23.4 23.1 0.29"]}, "run_times": ["r²SCAN ground state, with core levels and field gradients, in VASP, 2 runs (167 to 168 atoms): 617 to 1,169 s each on 16 vCPUs (AMD EPYC, Intel Xeon).", "LAK ground state, with core levels and field gradients, in VASP (167 atoms): 533 s on 16 vCPUs (AMD EPYC).", "HSE06 ground state, with core levels and field gradients, in VASP (167 atoms): 2,769 s on 16 vCPUs (AMD EPYC)."]}